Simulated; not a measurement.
{"formula": "SnGe2O6", "space_group": "C2/c", "property": "lattice thermal conductivity", "of": {"temperature_K": 600}, "method": {"name": "the phonons' Boltzmann equation by relaxation times, with three-phonon and isotope scattering, and wave-like tunnelling between branches, on forces from r²SCAN", "program": "The DFT code and phono3py 4.13, with our own scripts for the force constants", "known_error": "In our tests near 300 K, some in PBEsol, crystals that were too anharmonic for this method or had imaginary modes came out at 0.3 to 4 times the measured value."}, "notes": ["The crystal is taken as perfectly ordered, and any mixing of its elements on one kind of site, as in a solid solution, would usually lower the conductivity, and greatly if their masses differ widely.", "An element's sites are numbered in the order in which the structure lists them.", "Wavevectors q are in the reciprocal axes of the conventional cell.", "The values leave out spin–orbit coupling.", "The remaining notes are on the crystal's structure and ground state.", "The gap in r²SCAN is typically 20 to 30% too narrow, by our tests."], "caution": "Some of these results are doubtful; see the notes after them.", "structure": {"cell": {"a": 9.994, "b": 9.06, "c": 5.605, "beta": 109.53}, "sites": [["Sn", "4e", 0, 0.1014, 0.25], ["Ge", "8f", 0.1979, 0.4127, 0.2429], ["O", "8f", 0.1125, 0.07, 0.6367], ["O", "8f", 0.1306, 0.4908, 0.4617], ["O", "8f", 0.1507, 0.2291, 0.2036]], "relaxed_in": "r²SCAN", "starting_structure": "a calculated one from the Materials Project"}, "values": {"conductivity_W_per_m_K": null}, "ground_state": {"method": "r²SCAN", "program": "dft", "energy_above_hull_meV_per_atom": 78, "magnetic_order": "none"}, "notes_on_the_results": {"notes": ["The conductivity isn't settled, since the fitted force constants give imaginary phonons, among them one of 2i cm⁻¹ at the zone-boundary point q = (1, 0, 0) (in the Brillouin zone of C2/c), with 75% of its kinetic energy on O (58% on O2 and 13% on O3) and 16% on Sn, which may be the fit's error or a real instability.", "With the imaginary modes simply left out, phono3py gives 2.9 W/(m K) at 600 K, as a mean over directions, with principal values from 2.0 to 3.8. That is by relaxation times and tunnelling, and without four-phonon scattering. It may be far off, and counts as no value. In our test in DFT, five real crystals with modes of up to 110i cm⁻¹ came out at 0.3 to 1.9 times their measured conductivities.", "In its harmonic spectrum, by frozen waves, a mode at Γ or on the zone's boundary is too soft, beside the calculation's noise, to be sure of its frequency or that it's real."]}, "run_times": {"this_property": ["Drawing of randomly displaced supercells: 2 s on 4 vCPUs (AMD EPYC).", "r²SCAN single point, 74 runs: from 8 s (72 atoms, 4 k-points) to 25 s (90 atoms, 2×2×2 k-mesh) on 16 vCPUs, summing to 17 min.", "r²SCAN single point, 8 runs: from 23 s to 29 s (both of those: 90 atoms, 2 k-points) on 4 vCPUs (AMD EPYC), summing to 3.5 min.", "r²SCAN DFPT permittivity and Born charges with their ground state (18 atoms, 36 k-points, further k-points of its own for the field's response): 2.3 min on 4 vCPUs (AMD EPYC 7R43).", "phono3py, harmonic phonons, after a fit of force constants to given forces (18 atoms, 350 q-points): 96 s on 16 vCPUs (AMD EPYC).", "phono3py, phonon Boltzmann transport by relaxation times with three-phonon scattering, after a fit of force constants to given forces (18 atoms, 350 q-points): 3.1 min on 16 vCPUs (Intel Xeon).", "Together these used 6.1 vCPU-hours."]}}